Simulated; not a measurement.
{"formula": "CaAu6Zn", "space_group": "P4/mmm", "property": "electric field gradients and quadrupole couplings", "method": {"name": "r²SCAN", "program": "dft", "known_error": "These runs use's own PAW data, which differ from the ground state's."}, "notes": ["The gradients are for atoms at rest. Vzz is the tensor's principal value of largest size. A coupling is the size of eQVzz/h, for the isotope's tabulated quadrupole moment Q (Stone, IAEA, INDC(NDS)-0833, 2021). A site's number counts its element's sites in the structure's order.", "Spin–orbit coupling is left out, which can move the gradients at and beside Au. In our tests it moved some heavy elements' by next to nothing, and Bi's in Bi₂Se₃ by over half."], "caution": "Some of these results are doubtful; see the notes after them.", "values": {"sites": {"Ca": {"Vzz_1e21_V_per_m2": 2.95, "asymmetry": 0.0, "isotope": "43Ca", "quadrupole_coupling_size_MHz": 2.91, "highest_NQR_line_MHz": 0.623}, "Au1": {"Vzz_1e21_V_per_m2": -35.5, "asymmetry": 0.0, "Vzz_axis": "along c (towards a neighbouring Au)", "isotope": "197Au", "quadrupole_coupling_size_MHz": 470, "highest_NQR_line_MHz": 235}, "Au2": {"Vzz_1e21_V_per_m2": 15.7, "asymmetry": 0.27, "Vzz_axis": "along c", "isotope": "197Au", "quadrupole_coupling_size_MHz": 208, "highest_NQR_line_MHz": 105}, "Zn": {"Vzz_1e21_V_per_m2": -3.75, "asymmetry": 0.0, "isotope": "67Zn", "quadrupole_coupling_size_MHz": 11.1, "highest_NQR_line_MHz": 3.32}}}, "structure": {"cell": {"a": 3.96, "c": 10.25}, "sites": [["Ca", "1a", 0, 0, 0], ["Au", "2h", 0.5, 0.5, 0.1293], ["Au", "4i", 0, 0.5, 0.3292], ["Zn", "1b", 0, 0, 0.5]], "relaxed_in": "r²SCAN", "starting_structure": "a calculated one from the Alexandria database"}, "ground_state": {"method": "r²SCAN", "program": "dft", "energy_above_hull_meV_per_atom": 63, "magnetic_order": "none"}, "notes_on_the_results": {"notes": ["By Löwdin's projections in the DFT code, Au1's d orbitals hold 9.74 electrons, and dxy + dx²−y² − (dxz + dyz)/2 − dz² is +0.05, with z along the axis of Vzz; Au2's d orbitals hold 9.76 electrons, and dxy + dx²−y² − (dxz + dyz)/2 − dz² is −0.03, with z along the axis of Vzz. These counts move charge from anions to cations, so they compare only between sites with like neighbours, and to about 0.03 electron. A positive imbalance makes Vzz more positive, but uneven p orbitals, which aren't counted, often outweigh it.", "The gradient at Au1 and Au2 is less sure than the known error says. Those of linear gold(I) were 11 to 38% too small, and those of square-planar gold(III) up to 1.9 mm/s off, most of all where the measured one is near zero.", "At Ca and Zn, a coarser mesh of k-points may change the gradient by up to a quarter, or by 0.04 × 10²¹ V/m² where it is small."]}, "run_times": {"this_property": ["r²SCAN single point with electric field gradients (8 atoms, 2,420 k-points): 2.5 min on 4 vCPUs (Intel Xeon).", "r²SCAN single point with electric field gradients on a coarser k-mesh as a check (8 atoms, 1,152 k-points): 27 s on 4 vCPUs (Intel Xeon).", "r²SCAN single point (8 atoms, 588 k-points): 23 s on 4 vCPUs (AMD EPYC).", "Together these used 13 vCPU-minutes."]}}